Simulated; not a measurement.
{"formula": "BPO4", "space_group": "I-4", "property": "Pockels effect", "method": {"name": "r²SCAN perturbation theory for χ⁽²⁾, the Raman tensors, the Born charges and the vibrations at Γ, in a clamped cell at 0 K and at low optical frequency", "program": "The DFT code, with our own scripts for combining those by Veithen, Gonze and Ghosez's formula", "known_error": "In our tests on ten bulk crystals with gaps over 1.5 eV in r²SCAN, a main entry was typically 16% from the measured one and 0.6 to 1.3 times it, but three or four times off against films of AlN and GaN, and other entries were rougher."}, "notes": ["r is in Voigt's notation, with x, y and z along a, b and c. Symmetry gives the entries that aren't listed, and all change sign in the inverted crystal.", "Each largest value is over all polarisations of the light and directions of the field. The field's sense, which isn't given, is the one that makes r positive, and its parts' signs follow that.", "A field E changes the refractive index n by −n³rE/2.", "The remaining notes are on the crystal's structure and ground state.", "The gap in r²SCAN is typically 20 to 30% too narrow, by our tests."], "values": {"largest_r_pm_per_V": 0.79, "largest_n3r_pm_per_V": 3.19, "largest_n3r_over_the_permittivity_along_the_field_pm_per_V": 0.67, "of_the_largest_r": {"light_polarised": "at θ = 57° from z and φ = 29° from x", "field": "at θ = 50° from z and φ = 37° from x", "electrons_part_pm_per_V": 0.57, "ions_part_pm_per_V": 0.22, "clamped_permittivity_along_the_field": 4.81, "vibrations_that_give_most": [{"frequency_cm-1": 538, "part_pm_per_V": 0.24, "kinetic_energy": "68% on O and 28% on P"}, {"frequency_cm-1": 1074, "part_pm_per_V": -0.18, "kinetic_energy": "68% on O and 32% on P"}, {"frequency_cm-1": 239, "part_pm_per_V": 0.18, "kinetic_energy": "98% on O"}]}, "of_the_largest_n3r_over_the_permittivity": {"light_polarised": "at θ = 54° from z and φ = 28° from x", "field": "at θ = 58° from z and φ = 37° from x", "refractive_index": 1.59, "r_pm_per_V": 0.79, "electrons_part_pm_per_V": 0.58, "ions_part_pm_per_V": 0.21, "clamped_permittivity_along_the_field": 4.74, "vibrations_that_give_most": [{"frequency_cm-1": 1074, "part_pm_per_V": -0.21, "kinetic_energy": "68% on O and 32% on P"}, {"frequency_cm-1": 239, "part_pm_per_V": 0.21, "kinetic_energy": "98% on O"}]}, "r_pm_per_V": {"r63": -0.61, "r41": -0.61, "r13": -0.39, "r51": -0.28}, "electrons_parts_pm_per_V": {"r63": -0.54, "r41": -0.54, "r13": -0.05, "r51": -0.05}, "ions_parts_pm_per_V": {"r63": -0.06, "r41": -0.07, "r13": -0.35, "r51": -0.23}, "refractive_indices_for_light_polarised": {"across c": 1.588, "along c": 1.595}}, "measured": ["The measured refractive index is 1.612, for light of 400 nm polarised along c (quoted by Kang et al., Physica Status Solidi (RRL) – Rapid Research Letters, 2018).", "The measured refractive index is 1.606, for light of 400 nm polarised in the basal plane (quoted by Kang et al., Physica Status Solidi (RRL) – Rapid Research Letters, 2018).", "An index that is measured with visible or near-infrared light lies above its long-wavelength limit, and the more so the nearer the light is to the gap.", "Measured: refractive index 1.5947 (cristobalite type, at 589 nm, in the basal plane).", "Measured: refractive index 1.6013 (cristobalite type, at 589 nm, along c)."], "structure": {"cell": {"a": 4.351, "c": 6.66}, "sites": [["B", "2a", 0, 0, 0], ["P", "2c", 0, 0.5, 0.25], ["O", "8g", 0.1387, 0.2414, 0.1231]], "relaxed_in": "r²SCAN", "starting_structure": "a measured one from the Crystallography Open Database"}, "ground_state": {"method": "r²SCAN", "program": "dft", "energy_above_hull_meV_per_atom": 0, "magnetic_order": "none"}, "notes_on_the_results": {"notes": ["The electrons' response keeps r²SCAN's own gap, which is about 8.3 eV on its k-mesh, though a mesh can miss the band edges. The cell is clamped, as above its acoustic resonances, so the part that a piezoelectric strain adds is left out.", "The product n³r is largest for about the same light and field as r."]}, "run_times": {"this_property": ["r²SCAN DFPT Raman tensors and χ⁽²⁾ with their ground state (6 atoms, 4×4×4 k-mesh, 4×4×4 k-mesh for the density and further k-points of its own for the field's response): 5 s on 16 vCPUs (AMD EPYC).", "r²SCAN DFPT Γ-point phonons, permittivity and Born charges with their ground state (6 atoms, 144 k-points, further k-points of its own for the field's response): 12 s on 4 vCPUs (AMD EPYC).", "Together these used 2.1 vCPU-minutes."]}}